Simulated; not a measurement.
{"formula": "Cs2Au2VTe4", "space_group": "C222", "property": "Bader charges", "method": {"name": "r²SCAN+rVV10, with Bader's analysis of the density", "program": "our DFT code", "known_error": "In our tests on over 100 crystals, our DFT code's and VASP's mean charges of an element differed by 0.01 e in the median, and by about 0.3 e at most, in perchlorates, where our DFT code's match a calculation with all the electrons."}, "notes": ["A Bader charge is not an oxidation state: in a salt it's usually smaller, and in an alloy it also counts how the atoms share the space.", "Our own script averages the atoms' charges, and gives any maximum of the density on a bond between two like atoms of a non-metal or metalloid to those atoms.", "Electrons between the atoms, as in an electride, count as an atom's unless the density has a maximum there.", "The values leave out spin–orbit coupling.", "The remaining notes are on the crystal's structure and ground state.", "r²SCAN+rVV10 can give a metal moments that are too large, or that the real one lacks, and can choose the wrong order."], "caution": "The crystal's structure or ground state is in some doubt; see the notes after the results.", "structure": {"cell": {"a": 6.469, "b": 14.669, "c": 6.45}, "sites": [["Cs", "4k", 0.25, 0.25, 0.266], ["Au", "2a", 0, 0, 0], ["Au", "2c", 0.5, 0, 0.5], ["V", "2b", 0, 0.5, 0], ["Te", "8l", 0.2341, 0.397, 0.7677]], "relaxed_in": "r²SCAN+rVV10", "starting_structure": "a calculated one from the Open Quantum Materials Database"}, "values": {"mean_charges_e": {"Cs": 0.77, "Au": -0.33, "V": 1.19, "Te": -0.52}, "mean_basin_volumes_Å3": {"Cs": 37.6, "Au": 28.0, "V": 12.7, "Te": 40.5}}, "ground_state": {"method": "r²SCAN+rVV10", "program": "our DFT code", "energy_above_hull_meV_per_atom": 69, "magnetic_order": "ferromagnetic", "kind_of_order_is_decided_in_this_method": false}, "notes_on_the_results": {"notes": ["The remaining notes are on the crystal's structure and ground state.", "The magnetic order is undecided, since the lowest states are too close to rank with confidence."]}, "run_times": {"this_property": ["Our DFT code, r²SCAN+rVV10 single point with Bader charges (9 atoms, 288 k-points, spin-polarised): 2.6 min on 16 vCPUs (Intel Xeon)."]}}